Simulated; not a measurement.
{"material": "amorphous Si₀.₇P₀.₃O₂.₁₅ on monolayer WSe₂", "family": "amorphous insulators on monolayer channels", "design": {"channel": "WSe2", "host": "Si", "guest": "P", "share": 0.3, "nitrogen": 0}, "what": "one cell of amorphous Si₀.₇P₀.₃O₂.₁₅", "formula": "O73P10Si24", "method": "Quenched from the melt with the learned potential PET-MAD, which also gave the vibrations, and relaxed with its cell in r²SCAN (our DFT code). The gap with vibrations is from one snapshot, so its difference from the gap at rest is noisy. A gap is at Γ. It passes over one filled level for every 20 anions, and up to as many empty ones that are spread over fewer than ten atoms. The optical permittivity is from r²SCAN in VASP.", "check_against_measurements": {"summary": "This method failed its check, against 20 barriers for holes by photoemission on MoS₂ and WS₂ of one or more layers. A change of insulator was 1.31 eV off (root mean square), where 0.5 was allowed and predicting no change gives 1.28. The values were 1.0 eV off, and the worst, one each of TiO₂ and ZnO, 2.5 eV. Three changes of channel on silica were 0.95 eV off, against 0.57. Six conduction edges by internal photoemission were from 0.4 eV too low to 1.4 eV too high. These figures are from before hydrogen was tethered to the anions in the melt. The channel's gap, which the barrier for electrons subtracts, is unchecked, as are the density, the permittivity and the bonds.", "properties": {}}, "caveats": ["By our own rule, a cell is partly crystallised if its cations' strongest Bragg peak is over half a perfect crystal's. Glassy ones have 0.15 to 0.4 of it, and some lie between.", "The hybrid's gaps of these glasses can miss those of real films by about 2 eV either way. Silica's is 9.9 eV against a measured 8.9 (Afanas'ev and Stesmans, 2000)."], "quench_ps": 13.8, "partly_crystallised": false, "density_g_cm3": 2.278, "optical_permittivity_zz": 2.18, "gap_ev": {"r2scan": 5.211, "hse06": 6.339, "dielectric_dependent_pbe0": 9.302, "dielectric_dependent_pbe0_with_vibrations": 8.804}, "cations": {"P": {"anions_around": 4.0, "median_bond_angstrom": 1.567}, "Si": {"anions_around": 4.083, "median_bond_angstrom": 1.623}}, "largest_force_left_ev_angstrom": 0.031, "structure_from_learned_potential": {"lattice_angstrom": [[11.626, 0.0, 0.0], [0.0, 11.626, 0.0], [0.0, 0.0, 11.626]], "sites_fractional": [["O", 0.3936, 0.9426, 0.1674], ["O", 0.3219, 0.0678, 0.9286], ["O", 0.6706, 0.8113, 0.6633], ["O", 0.5437, 0.6275, 0.6536], ["P", 0.4432, 0.6797, 0.7566], ["P", 0.9015, 0.2202, 0.6631], ["P", 0.4177, 0.1605, 0.8949], ["Si", 0.9344, 0.422, 0.535], ["Si", 0.8122, 0.5959, 0.9313], ["Si", 0.4903, 0.5309, 0.5498], ["O", 0.0152, 0.2051, 0.217], ["O", 0.0818, 0.805, 0.8526], ["O", 0.5344, 0.7489, 0.0574], ["O", 0.2808, 0.8523, 0.48], ["O", 0.8524, 0.6261, 0.0628], ["O", 0.8952, 0.7781, 0.5262], ["O", 0.1245, 0.0817, 0.3252], ["Si", 0.1584, 0.186, 0.2299], ["O", 0.9025, 0.0974, 0.3844], ["O", 0.9814, 0.7951, 0.1397], ["O", 0.6938, 0.3248, 0.3495], ["O", 0.44, 0.6728, 0.2621], ["O", 0.4296, 0.4178, 0.6003], ["Si", 0.9644, 0.1221, 0.8856], ["O", 0.6906, 0.0959, 0.0328], ["O", 0.0876, 0.083, 0.9351], ["O", 0.9821, 0.15, 0.7467], ["O", 0.4292, 0.5466, 0.0775], ["O", 0.7111, 0.8774, 0.4492], ["O", 0.0105, 0.5841, 0.2187], ["O", 0.0696, 0.8155, 0.4213], ["O", 0.8515, 0.8482, 0.3058], ["Si", 0.5023, 0.4303, 0.11], ["Si", 0.7989, 0.7645, 0.4218], ["Si", 0.4712, 0.068, 0.6667], ["O", 0.7542, 0.6075, 0.7114], ["O", 0.8689, 0.0217, 0.9121], ["O", 0.203, 0.9274, 0.0545], ["O", 0.3113, 0.7495, 0.0984], ["Si", 0.6784, 0.3738, 0.4766], ["O", 0.2091, 0.8649, 0.2537], ["Si", 0.3776, 0.8536, 0.5771], ["O", 0.9816, 0.2958, 0.5786], ["O", 0.8138, 0.1524, 0.6057], ["O", 0.0375, 0.9255, 0.6108], ["O", 0.3276, 0.4789, 0.3258], ["O", 0.9094, 0.6684, 0.8562], ["Si", 0.6077, 0.7653, 0.9407], ["P", 0.0196, 0.8195, 0.5485], ["O", 0.419, 0.2902, 0.4117], ["O", 0.7968, 0.4158, 0.5334], ["Si", 0.2015, 0.8035, 0.3783], ["P", 0.2897, 0.8763, 0.1443], ["O", 0.393, 0.5807, 0.8122], ["O", 0.9745, 0.4658, 0.409], ["Si", 0.7111, 0.3796, 0.2224], ["Si", 0.3546, 0.6095, 0.353], ["O", 0.3649, 0.7509, 0.676], ["Si", 0.631, 0.2328, 0.0143], ["O", 0.3733, 0.9703, 0.649], ["O", 0.5967, 0.4893, 0.4734], ["Si", 0.9097, 0.5358, 0.3056], ["Si", 0.4331, 0.6779, 0.1219], ["O", 0.8321, 0.449, 0.2309], ["O", 0.5012, 0.1626, 0.9975], ["O", 0.0681, 0.6385, 0.9974], ["Si", 0.4642, 0.2924, 0.5439], ["P", 0.8982, 0.8847, 0.1916], ["O", 0.5566, 0.3628, 0.0058], ["O", 0.4175, 0.1813, 0.6086], ["P", 0.0419, 0.6886, 0.872], ["O", 0.4231, 0.3394, 0.1842], ["O", 0.8222, 0.4593, 0.9148], ["O", 0.5905, 0.0197, 0.6079], ["Si", 0.9798, 0.6567, 0.1059], ["P", 0.095, 0.5827, 0.6511], ["O", 0.7081, 0.2778, 0.1298], ["P", 0.6882, 0.6813, 0.6356], ["Si", 0.2052, 0.0593, 0.0026], ["Si", 0.7564, 0.9874, 0.9894], ["O", 0.501, 0.8392, 0.5158], ["O", 0.7024, 0.2611, 0.8941], ["O", 0.4909, 0.0888, 0.8024], ["O", 0.855, 0.3226, 0.7411], ["Si", 0.8223, 0.3246, 0.878], ["O", 0.9743, 0.9941, 0.2025], ["O", 0.706, 0.6751, 0.5065], ["Si", 0.3537, 0.3459, 0.3028], ["O", 0.9228, 0.2458, 0.9388], ["O", 0.9777, 0.5213, 0.6267], ["O", 0.4115, 0.6182, 0.4794], ["O", 0.0975, 0.594, 0.7882], ["P", 0.9909, 0.0965, 0.2973], ["O", 0.6074, 0.471, 0.1962], ["O", 0.1963, 0.5279, 0.6035], ["O", 0.8041, 0.9116, 0.1053], ["O", 0.0798, 0.7119, 0.6103], ["O", 0.3674, 0.2664, 0.8508], ["O", 0.8358, 0.6455, 0.3501], ["O", 0.5161, 0.7652, 0.8281], ["Si", 0.6229, 0.8964, 0.5535], ["O", 0.6865, 0.6528, 0.9229], ["O", 0.6035, 0.2833, 0.5501], ["O", 0.2295, 0.2845, 0.2895], ["O", 0.2311, 0.6713, 0.3568], ["O", 0.2136, 0.1466, 0.1114], ["O", 0.6777, 0.8843, 0.9327]]}, "structure_after_r2scan": {"lattice_angstrom": [[11.823, -0.024, 0.01], [-0.024, 11.358, 0.107], [0.01, 0.107, 11.679]], "sites_fractional": [["O", 0.3963, 0.9489, 0.1598], ["O", 0.3191, 0.0774, 0.9292], ["O", 0.67, 0.8064, 0.6619], ["O", 0.548, 0.6187, 0.6516], ["P", 0.4495, 0.6663, 0.7576], ["P", 0.9012, 0.221, 0.6681], ["P", 0.4221, 0.162, 0.8929], ["Si", 0.9297, 0.4252, 0.536], ["Si", 0.8117, 0.6008, 0.935], ["Si", 0.4944, 0.5272, 0.5453], ["O", 0.0206, 0.2232, 0.2146], ["O", 0.076, 0.8169, 0.8482], ["O", 0.5328, 0.7515, 0.0541], ["O", 0.2804, 0.8423, 0.4847], ["O", 0.8503, 0.6369, 0.0644], ["O", 0.8974, 0.785, 0.5202], ["O", 0.1126, 0.0791, 0.3179], ["Si", 0.1582, 0.1884, 0.2299], ["O", 0.8974, 0.1179, 0.3765], ["O", 0.9802, 0.8052, 0.1455], ["O", 0.6966, 0.3181, 0.3527], ["O", 0.4449, 0.6752, 0.2613], ["O", 0.4299, 0.4124, 0.5933], ["Si", 0.9652, 0.1197, 0.889], ["O", 0.6905, 0.0934, 0.0298], ["O", 0.0881, 0.0836, 0.9371], ["O", 0.9812, 0.1482, 0.7506], ["O", 0.4296, 0.5449, 0.0807], ["O", 0.7052, 0.8749, 0.4482], ["O", 0.0055, 0.5855, 0.2172], ["O", 0.0742, 0.8048, 0.4153], ["O", 0.8518, 0.8617, 0.3094], ["Si", 0.5029, 0.4267, 0.1122], ["Si", 0.7989, 0.7678, 0.4215], ["Si", 0.4693, 0.0593, 0.6703], ["O", 0.7526, 0.6012, 0.7192], ["O", 0.8715, 0.0166, 0.9167], ["O", 0.2044, 0.9291, 0.0573], ["O", 0.3137, 0.7499, 0.1002], ["Si", 0.6796, 0.3684, 0.4781], ["O", 0.2207, 0.8683, 0.2577], ["Si", 0.3779, 0.8424, 0.5793], ["O", 0.9794, 0.2979, 0.5823], ["O", 0.8136, 0.1522, 0.6134], ["O", 0.0409, 0.942, 0.5842], ["O", 0.3414, 0.4723, 0.3264], ["O", 0.9032, 0.6808, 0.8585], ["Si", 0.6066, 0.7629, 0.9384], ["P", 0.0206, 0.8267, 0.538], ["O", 0.4283, 0.2773, 0.409], ["O", 0.7941, 0.4147, 0.5359], ["Si", 0.2062, 0.7977, 0.3784], ["P", 0.2938, 0.8793, 0.1444], ["O", 0.406, 0.5635, 0.8169], ["O", 0.9672, 0.4681, 0.4086], ["Si", 0.7088, 0.3759, 0.2253], ["Si", 0.3616, 0.6068, 0.3514], ["O", 0.3682, 0.7345, 0.6772], ["Si", 0.632, 0.233, 0.0142], ["O", 0.374, 0.9582, 0.6545], ["O", 0.5987, 0.4863, 0.4693], ["Si", 0.9041, 0.5377, 0.3034], ["Si", 0.4346, 0.679, 0.1221], ["O", 0.8265, 0.4502, 0.2303], ["O", 0.5038, 0.161, 0.9951], ["O", 0.0612, 0.6491, 0.9973], ["Si", 0.4671, 0.2845, 0.5421], ["P", 0.8923, 0.8935, 0.1916], ["O", 0.5596, 0.3653, 0.0069], ["O", 0.4163, 0.1738, 0.6094], ["P", 0.0342, 0.6987, 0.8715], ["O", 0.4243, 0.3294, 0.1819], ["O", 0.83, 0.4621, 0.9216], ["O", 0.5874, 0.0156, 0.6105], ["Si", 0.9762, 0.6652, 0.107], ["P", 0.0864, 0.5901, 0.6537], ["O", 0.7053, 0.2739, 0.1324], ["P", 0.6915, 0.6743, 0.6379], ["Si", 0.2051, 0.064, 0.0033], ["Si", 0.7559, 0.9838, 0.9878], ["O", 0.4996, 0.8336, 0.5173], ["O", 0.7044, 0.2662, 0.8959], ["O", 0.4881, 0.0793, 0.8053], ["O", 0.8579, 0.3254, 0.7455], ["Si", 0.8251, 0.3263, 0.8814], ["O", 0.9559, 0.0142, 0.1912], ["O", 0.7169, 0.6674, 0.5113], ["Si", 0.3612, 0.3359, 0.3029], ["O", 0.9222, 0.2438, 0.9424], ["O", 0.9713, 0.5292, 0.6239], ["O", 0.4162, 0.6182, 0.4773], ["O", 0.0847, 0.5988, 0.7907], ["P", 0.984, 0.1107, 0.2899], ["O", 0.6036, 0.4662, 0.2012], ["O", 0.1873, 0.5351, 0.609], ["O", 0.7969, 0.9046, 0.105], ["O", 0.0725, 0.724, 0.6168], ["O", 0.3831, 0.2726, 0.8424], ["O", 0.832, 0.6511, 0.3441], ["O", 0.5187, 0.7583, 0.825], ["Si", 0.6195, 0.8924, 0.553], ["O", 0.6842, 0.648, 0.9274], ["O", 0.6039, 0.277, 0.5526], ["O", 0.2365, 0.2768, 0.2958], ["O", 0.2377, 0.6643, 0.3525], ["O", 0.2114, 0.1523, 0.1108], ["O", 0.6784, 0.883, 0.9265]]}, "run_times": ["r²SCAN and HSE06 on the channel in our DFT code, 2 runs (3 to 12 atoms): 24 to 45 s each on 16 vCPUs (AMD EPYC, Intel Xeon).", "melt, quench and vibrations of the glass with PET-MAD, 6 runs (107 atoms): 1,689 to 2,292 s each on 4 vCPUs (AMD EPYC).", "r²SCAN relaxation of the glass in our DFT code, 6 runs (107 atoms): 137 to 376 s each on 16 vCPUs (AMD EPYC).", "levels of the glass in our DFT code, once with HSE06 and twice with dielectric-dependent PBE0, 6 runs (107 atoms): 205 to 397 s each on 16 vCPUs (AMD EPYC, Intel Xeon).", "melt and quench of the film with PET-MAD, 16 runs (138 atoms): 915 to 2,946 s each on 4 vCPUs (AMD EPYC, Intel Xeon).", "relaxation of the sheet on the film with PET-MAD and D3, 16 runs (174 atoms): 350 to 771 s each on 4 vCPUs (AMD EPYC).", "r²SCAN+rVV10 relaxation of the stack in our DFT code, 16 runs (174 atoms): 78 to 376 s each on 16 vCPUs (AMD EPYC, Intel Xeon)."]}